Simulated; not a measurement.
{"series": "Ni(CO)* → Ni* + CO* on NiAl(110)", "what_changes": "the layer that covers the face", "about": "These values are gathered from the members' own records, and the series may have further members that aren't given here. A pair of members is compared in the methods that have both. The methods disagree on it if two put it in opposite orders, each by more than any stated margin, and it's otherwise too close to tell if one is within that margin. Signs are counted likewise. A percentage is null where the mean size is within the margin. Agreement between methods doesn't show that they're right.", "quantities": [{"quantity": "the top above the reactants, in eV", "methods_and_checks": ["Plane-wave PAW DFT. rev-vdW-DF2 made the structures and vibrations, from starts that learned potentials proposed, and r²SCAN+rVV10, optB88-vdW and RPBE are single points on those structures. optB88-vdW is close kin to rev-vdW-DF2, so their agreement shows little. RPBE has no dispersion, so it binds large fragments too weakly, to the slab and to each other. A star marks what is adsorbed. Energies are electronic, with no zero-point energy unless they say so. PET-MAD ran with D3 dispersion. A covered cell keeps its whole layer, and no barrier to getting through that is counted. Against 15 barriers of small molecules on Ru, Rh, Ir and NiAl, derived from measurements (three are those of functionals that match molecular beams, one of them RPBE), the mean absolute error was 0.41 eV (46% of the mean size) in rev-vdW-DF2, 0.50 (55%) in r²SCAN+rVV10, 0.35 (39%) in optB88-vdW and 0.16 (18%) in RPBE. On average rev-vdW-DF2 put the 7 from the gas 0.56 eV (77%) too low, the 5 splittings on the surface 0.29 eV (31%) too low and the 3 recombinations 0.28 eV (22%) too high. In rev-vdW-DF2, 29 differences between them of over 0.2 eV (0.87 on average) were 58% off, and 86% had the right sign. So rev-vdW-DF2 missed our pass mark (0.2 eV and 25%, with differences under 50% off and 85% right in sign). RPBE met it. Trends between faces are barely tested. No measured case had a halogen, a precursor or a large ligand, or was on Mo or a silicide. That check is of clean faces. Among spectators only two values were checked, water's binding among O on Ru and CO's barrier to burning among O on Rh (with 0.44 of a layer, against the measured 0.5), and the mean absolute error was 0.18 eV (20% of the mean size) in rev-vdW-DF2, 0.33 (37%) in r²SCAN+rVV10, 0.18 (21%) in optB88-vdW and 0.27 (30%) in RPBE. These are too few for a pass."], "members": [{"member": "none", "rev-vdW-DF2": 0.68, "r²SCAN+rVV10": 0.65, "optB88-vdW": 0.73, "RPBE": 0.85}, {"member": "Al(CH3)*, 4 in the cell, or 4.3 a nm²", "note": "Its own record lists doubts.", "r²SCAN+rVV10": 2.01, "optB88-vdW": 1.86, "RPBE": 1.9}]}]}